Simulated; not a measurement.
{"formula": "K3ZnH5", "space_group": "I4/mcm", "property": "band gap under pressure", "method": {"name": "r²SCAN, from cells of slightly less and more volume with the shape and atoms relaxed, at 0 K", "program": "dft", "known_error": "In our tests of r²SCAN on nine mostly stiff crystals without moments, the gap's dE/d ln V was on average 1.0 eV from the measured one and its dE/dP 7 meV per GPa, though a soft crystal's error per GPa can be many times that."}, "notes": ["The remaining notes are on the crystal's structure and ground state.", "The gap in r²SCAN is typically 20 to 30% too narrow, by our tests."], "caution": "Some of these results are doubtful; see the notes after them.", "values": {"gap_slope_with_pressure_meV_per_GPa": -11.1, "gap_slope_with_log_volume_eV": 0.2, "least_direct_gap_slope_with_log_volume_eV": 0.0, "hydrostatic_bulk_modulus_GPa": 18.0}, "structure": {"cell": {"a": 7.462, "c": 11.124}, "sites": [["K", "4a", 0, 0, 0.25], ["K", "8h", 0.179, 0.679, 0], ["Zn", "4b", 0, 0.5, 0.25], ["H", "4c", 0, 0, 0], ["H", "16l", 0.125, 0.625, 0.3379]], "relaxed_in": "r²SCAN", "starting_structure": "a measured one, of the deuterated compound, from the Crystallography Open Database"}, "ground_state": {"method": "r²SCAN", "program": "dft", "energy_above_hull_meV_per_atom": 0, "band_gap_eV": 4.17, "magnetic_order": "none"}, "notes_on_the_results": {"notes": ["With 2% less and more volume (steps of 0.02 in ln V), and the shape and atoms relaxed, the pressure changes by +0.38 and −0.35 GPa, which is a bulk modulus of 18.0 GPa. Each 1% of volume changes a by 0.39% and c by 0.23%.", "The r²SCAN gap changes by −4 meV when squeezed and by +4 meV when stretched, so dE/d ln V is 0.20 eV and dE/dP is −11.1 meV per GPa.", "The least direct gap changes by 0 meV when squeezed and by 0 meV when stretched, so its dE/d ln V is 0.00 eV and its dE/dP is 0.0 meV per GPa.", "A slope of under 1 eV in the volume is within the method's error, so even its sign is unsure."]}, "run_times": {"this_property": ["r²SCAN relaxation in a fixed cell, 5 runs (18 atoms, 5×5×5 k-mesh): from 7 s (1 step) to 10 s (3 steps) on 16 vCPUs (AMD EPYC), summing to 42 s.", "r²SCAN single point with band energies, 3 runs (18 atoms, 3×3×3 k-mesh, bands at 34 k-points): 13 to 14 s each on 4 vCPUs (AMD EPYC), summing to 41 s.", "Together these used 14 vCPU-minutes."]}}